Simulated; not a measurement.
{"material": "amorphous SiO₂/largely crystalline HfO₂ with an oxide layer of 75% Dy and 25% Sr", "family": "dipole layers between amorphous silica and largely crystalline hafnia", "design": {"dopant": "Dy", "codopant": "Sr", "share": 25}, "added_cations_1e14_per_cm2": {"Dy": 5.44, "Sr": 1.81}, "method": "Learned potentials made this structure. NEP89 quenched the two films, and PET-MAD relaxed them, and then, with every mass set to 25 u, melted the middle of the stack at 5000 K, held it at 3200 K for 4.5 ps, cooled it to 1400 K in 9 ps and then to 100 K, and relaxed it. r²SCAN in our DFT code at 500 eV (PAW, Γ point, dipole correction) then relaxed it for up to 12 steps, towards 0.12 eV/Å. Atoms tagged 0 stayed where the potentials put them, and those tagged 2 moved as one body. The undoped stacks' and crystalline oxides' values were calculated beforehand in our DFT code, with the same PAW files. A threshold shift is the vacuum step of a blank, which is the same stack with a layer of HfO₂, less this stack's. The learned potential is poor for open 4f shells, so it melted Y in place of Dy, and only the DFT relaxation tells the two apart. There Dy is trivalent, with its 4f electrons held in the core, so their levels are left out of the gap.", "check_against_measurements": "This method missed its check: for six elements, differences between mean shifts were 0.32 V off, where 0.25 was allowed and predicting no change gives 0.44. That supports a large change's direction, and not its size. The other quantities are unchecked. Measured with Dy alone, in other stacks: about −0.25 V from a 1 nm cap, of which an unknown share reached the interface (Van Elshocht et al., Journal of Vacuum Science and Technology B 27, 209, 2009). Measured with Sr alone, in other stacks: the most negative of five caps of unknown dose (Kirsch et al., Applied Physics Letters, 2008), whose shifts were 0.25 to 0.6 V in size (Sivasubramani et al., VLSI Symposium 2007).", "limits": "There is no silicon channel, gate metal or fixed charge, and the layer was put at the interface by hand. The potentials have no explicit long-range electrostatics. PET-MAD's energies favour large dipoles more than r²SCAN's do, so it probably exaggerates differences between layers. The slab's free faces can set its gap. The melt's height is fixed by an assumed volume for each oxide, which the added thickness mostly repeats.", "note": "This is one small glass. Its step scatters from glass to glass by 0.6 to 1.2 V, depending on the layer, so only the mean of many is a prediction. A state's shares are as our DFT code divides it among the atoms, and another division would give other shares.", "caution": "Some of these results are doubtful; see the notes after them.", "zero_of_the_shifts": "The blank only adds HfO₂ to HfO₂, which should shift nothing, yet its vacuum step lies 0.26 ± 0.05 V from that of the stack with no layer, for an unknown cause. So the zero of these shifts is unsure by about that much, and those from the blank were mostly more negative than the measured ones.", "threshold_shift_of_all_cells_V": {"mean": -0.654, "standard_error": 0.077, "cells": 128, "mean_from_the_stack_with_no_layer": -0.39}, "r2SCAN": {"vacuum_step_hafnia_less_silica_eV": -1.014, "slab_gap_eV": 3.772, "highest_filled_state_shares": {"O": 0.94, "Si": 0.04, "Hf": 0.0, "Sr": 0.02, "Dy": 0.0}, "lowest_empty_state_shares": {"O": 0.38, "Si": 0.01, "Hf": 0.47, "Sr": 0.01, "Dy": 0.13}, "threshold_shift_V": -0.688, "largest_force_left_eV_per_angstrom": 0.11, "dopants": {"Dy": {"effective_coordination_number": 5.46, "oxygen_bond_angstrom": 2.292, "share_of_its_oxygens_on_Si": 0.5, "share_of_its_oxygens_on_Hf": 0.68}, "Sr": {"effective_coordination_number": 3.86, "oxygen_bond_angstrom": 2.549, "share_of_its_oxygens_on_Si": 0.9, "share_of_its_oxygens_on_Hf": 0.1}}, "Si_O_Si_bridges": 38, "oxygens_on_one_Si": 20, "O_O_bonds": 0}, "structure_from_the_learned_potentials": {"cell_angstrom": [10.5, 10.5, 29.0], "elements": "O O O O O Si Si Si Si O Si Si O O O O O O O O Si Si O O Si Si O O O O Si O O Si Si O O Si O O Si Si Si Si O Si O O O O O O Si Si O O O Si O O O O O Si O O O O O Si O O Hf O Hf Hf Hf Hf O O O O O O O O O O O Hf O O O O O O O O O O O O O O Hf Hf Hf O O O O O Hf Hf Hf O O O O O Hf Hf Hf Hf Hf Hf O Hf O Hf Hf O O O O O Hf Hf O O Hf O O O Sr Dy O O O Dy Sr Dy O O O Dy Dy O O O O O Dy", "tags": "0110100111100100111001010110001111000011111110111000011100000000001110012211112111212112212221211212122112122121212112121221222211221111212221121111111111111111111", "positions_angstrom": [[1.5, 6.109, 8.539], [4.662, 2.123, 12.906], [1.536, 1.667, 12.305], [9.453, 1.032, 5.212], [2.781, 7.841, 14.846], [4.208, 8.184, 6.218], [9.647, 2.476, 6.007], [9.845, 6.442, 14.592], [3.079, 8.44, 13.383], [3.951, 9.359, 10.573], [9.849, 5.292, 11.499], [3.072, 6.487, 8.406], [7.533, 4.379, 7.909], [10.423, 2.993, 16.307], [8.498, 3.562, 5.594], [2.8, 2.696, 7.532], [2.154, 1.267, 9.766], [3.089, 3.784, 11.565], [5.789, 7.514, 11.398], [9.347, 2.106, 7.57], [7.524, 4.675, 6.322], [1.681, 3.282, 12.293], [7.769, 8.031, 7.651], [8.049, 9.893, 12.074], [6.704, 9.218, 7.681], [0.276, 7.125, 8.962], [5.898, 3.779, 11.242], [3.265, 4.152, 5.447], [8.193, 6.123, 5.938], [9.105, 8.671, 5.411], [4.544, 3.554, 12.244], [7.986, 2.054, 11.708], [8.971, 0.52, 9.793], [7.806, 0.569, 11.035], [9.963, 10.041, 5.724], [0.976, 9.902, 5.204], [5.645, 8.907, 6.496], [2.952, 1.328, 8.396], [6.226, 0.538, 10.576], [6.125, 4.589, 15.675], [6.16, 4.998, 14.114], [4.251, 7.73, 11.0], [7.396, 3.521, 11.906], [6.442, 10.379, 16.062], [9.968, 6.273, 10.187], [2.338, 2.895, 5.975], [9.778, 8.019, 14.657], [3.903, 6.686, 9.799], [6.54, 6.579, 14.198], [3.351, 7.867, 7.571], [0.69, 3.065, 5.843], [9.98, 10.101, 7.346], [4.397, 5.188, 6.085], [5.083, 10.248, 9.747], [5.888, 9.024, 9.044], [7.302, 3.964, 13.488], [5.934, 4.643, 5.882], [2.359, 10.478, 5.82], [3.961, 5.355, 7.654], [3.424, 9.337, 5.398], [2.252, 0.192, 7.452], [2.692, 1.472, 5.225], [4.458, 0.77, 8.66], [8.807, 7.499, 6.544], [10.143, 7.243, 7.408], [4.354, 6.725, 5.471], [0.711, 8.505, 9.649], [8.352, 4.633, 11.194], [4.782, 4.771, 13.324], [9.003, 0.622, 8.128], [7.481, 0.161, 7.698], [1.995, 9.539, 12.834], [3.945, 5.076, 23.367], [5.095, 3.325, 23.792], [1.435, 8.61, 19.295], [3.245, 0.72, 16.89], [1.625, 3.998, 15.807], [2.964, 7.328, 16.756], [10.345, 3.335, 23.796], [1.777, 10.424, 20.18], [0.594, 5.758, 15.446], [9.132, 6.485, 19.519], [2.653, 3.333, 23.742], [8.525, 1.687, 18.277], [5.415, 5.077, 21.978], [0.968, 4.884, 18.083], [1.2, 6.822, 20.216], [5.414, 8.578, 21.975], [10.341, 10.334, 23.79], [8.301, 8.367, 19.637], [7.899, 10.332, 23.741], [7.941, 8.582, 21.784], [5.416, 1.58, 21.973], [3.321, 6.918, 18.886], [2.65, 10.33, 23.738], [4.437, 0.836, 18.977], [6.455, 10.156, 17.684], [2.694, 1.585, 21.783], [3.346, 2.768, 16.324], [2.692, 8.584, 21.778], [7.632, 0.905, 15.608], [5.092, 10.329, 23.788], [5.09, 6.827, 23.79], [6.175, 5.472, 17.971], [6.74, 6.931, 16.334], [1.28, 10.335, 22.265], [2.825, 1.721, 19.759], [7.943, 5.081, 21.786], [10.341, 6.831, 23.792], [6.101, 2.555, 17.468], [7.898, 6.835, 23.741], [6.774, 10.054, 20.089], [6.533, 3.329, 22.266], [6.737, 1.417, 19.065], [1.283, 3.335, 22.267], [6.625, 7.05, 20.087], [1.735, 1.542, 18.113], [7.945, 1.584, 21.785], [4.995, 7.713, 16.959], [7.902, 3.332, 23.742], [7.43, 5.168, 19.528], [3.942, 8.578, 23.364], [9.193, 8.582, 23.369], [2.377, 5.234, 19.574], [6.529, 6.828, 22.266], [9.196, 5.081, 23.37], [2.648, 6.834, 23.734], [3.948, 1.578, 23.366], [1.984, 0.328, 15.5], [9.872, 6.164, 17.562], [6.531, 10.33, 22.266], [0.164, 8.584, 21.979], [8.692, 5.878, 15.736], [6.729, 3.307, 20.08], [2.967, 9.296, 17.878], [8.758, 4.427, 18.105], [9.196, 1.584, 23.37], [4.742, 4.04, 17.287], [0.166, 1.587, 21.979], [2.694, 5.079, 21.781], [1.278, 6.833, 22.262], [3.223, 7.338, 12.192], [1.418, 3.307, 20.176], [0.164, 5.083, 21.977], [6.6, 5.725, 9.493], [10.416, 2.809, 18.535], [4.892, 0.356, 15.717], [0.473, 4.125, 11.574], [9.743, 5.933, 13.012], [7.992, 2.957, 16.323], [10.148, 9.835, 16.009], [1.2, 10.262, 10.863], [8.124, 7.688, 17.587], [3.75, 3.75, 19.052], [3.221, 5.334, 16.523], [3.19, 0.788, 13.69], [6.598, 8.626, 13.147], [0.925, 7.643, 17.456], [10.017, 9.192, 19.141], [6.816, 8.914, 15.376], [1.819, 3.641, 13.894], [4.477, 9.319, 13.404], [4.992, 8.856, 18.946]]}, "structure_after_r2SCAN": {"cell_angstrom": [10.5, 10.5, 29.0], "elements": "O O O O O Si Si Si Si O Si Si O O O O O O O O Si Si O O Si Si O O O O Si O O Si Si O O Si O O Si Si Si Si O Si O O O O O O Si Si O O O Si O O O O O Si O O O O O Si O O Hf O Hf Hf Hf Hf O O O O O O O O O O O Hf O O O O O O O O O O O O O O Hf Hf Hf O O O O O Hf Hf Hf O O O O O Hf Hf Hf Hf Hf Hf O Hf O Hf Hf O O O O O Hf Hf O O Hf O O O Sr Dy O O O Dy Sr Dy O O O Dy Dy O O O O O Dy", "tags": "0110100111100100111001010110001111000011111110111000011100000000001110012211112111212112212221211212122112122121212112121221222211221111212221121111111111111111111", "positions_angstrom": [[1.5, 6.109, 8.539], [4.489, 2.369, 12.753], [1.345, 1.853, 12.221], [9.453, 1.032, 5.212], [2.564, 8.139, 14.658], [4.208, 8.184, 6.218], [9.647, 2.476, 6.007], [9.528, 6.667, 14.357], [2.963, 8.624, 13.191], [3.933, 9.345, 10.484], [9.653, 5.396, 11.337], [3.072, 6.487, 8.406], [7.533, 4.379, 7.909], [10.152, 3.383, 16.066], [8.498, 3.562, 5.594], [2.8, 2.696, 7.532], [2.138, 1.265, 9.754], [2.873, 3.945, 11.371], [5.764, 7.577, 11.349], [9.347, 2.106, 7.57], [7.524, 4.675, 6.322], [1.482, 3.462, 12.146], [7.769, 8.031, 7.651], [8.167, 10.135, 12.125], [6.704, 9.218, 7.681], [0.286, 7.171, 8.929], [5.703, 3.917, 11.017], [3.265, 4.152, 5.447], [8.193, 6.123, 5.938], [9.105, 8.671, 5.411], [4.343, 3.767, 12.03], [7.832, 2.248, 11.556], [8.982, 0.578, 9.793], [7.79, 0.708, 11.024], [9.963, 10.041, 5.724], [0.976, 9.902, 5.204], [5.645, 8.907, 6.496], [2.952, 1.328, 8.396], [6.214, 0.471, 10.615], [5.836, 4.808, 15.41], [5.934, 5.268, 13.877], [4.222, 7.759, 10.958], [7.182, 3.702, 11.718], [6.188, 10.736, 15.833], [9.851, 6.392, 10.068], [2.338, 2.895, 5.975], [9.302, 8.24, 14.293], [3.914, 6.671, 9.783], [6.32, 6.845, 14.018], [3.351, 7.867, 7.571], [0.69, 3.065, 5.843], [9.98, 10.101, 7.346], [4.397, 5.188, 6.085], [5.069, 10.23, 9.73], [5.903, 9.018, 9.036], [7.079, 4.218, 13.274], [5.934, 4.643, 5.882], [2.359, 10.478, 5.82], [3.961, 5.355, 7.654], [3.424, 9.337, 5.398], [2.252, 0.192, 7.452], [2.692, 1.472, 5.225], [4.458, 0.77, 8.66], [8.807, 7.499, 6.544], [10.143, 7.243, 7.408], [4.354, 6.725, 5.471], [0.712, 8.561, 9.595], [8.153, 4.785, 10.987], [4.591, 5.05, 13.026], [9.003, 0.622, 8.128], [7.481, 0.161, 7.698], [1.879, 9.698, 12.598], [3.679, 5.524, 23.069], [4.829, 3.773, 23.494], [1.117, 9.065, 19.028], [2.961, 1.076, 16.65], [1.367, 4.364, 15.596], [2.74, 7.698, 16.573], [10.079, 3.782, 23.498], [1.473, 10.879, 19.894], [0.332, 6.132, 15.213], [8.85, 6.952, 19.262], [2.387, 3.78, 23.445], [8.236, 2.107, 18.019], [5.15, 5.524, 21.68], [0.724, 5.254, 17.803], [0.943, 7.247, 19.91], [5.148, 9.026, 21.678], [10.076, 10.781, 23.493], [8.005, 8.83, 19.32], [7.634, 10.78, 23.443], [7.676, 9.029, 21.486], [5.15, 2.027, 21.675], [3.14, 7.268, 18.661], [2.384, 10.777, 23.44], [4.156, 1.228, 18.698], [6.217, 10.502, 17.453], [2.428, 2.032, 21.485], [3.095, 3.13, 16.086], [2.426, 9.031, 21.481], [7.366, 1.267, 15.359], [4.826, 10.776, 23.49], [4.824, 7.274, 23.493], [5.95, 5.849, 17.666], [6.49, 7.287, 16.123], [1.014, 10.782, 21.967], [2.573, 2.17, 19.476], [7.677, 5.528, 21.488], [10.075, 7.278, 23.494], [5.823, 2.902, 17.215], [7.632, 7.282, 23.444], [6.489, 10.491, 19.834], [6.268, 3.776, 21.968], [6.459, 1.843, 18.824], [1.018, 3.782, 21.97], [6.324, 7.509, 19.767], [1.486, 1.959, 17.832], [7.679, 2.031, 21.487], [4.76, 8.105, 16.739], [7.636, 3.78, 23.445], [7.174, 5.604, 19.26], [3.677, 9.025, 23.066], [8.927, 9.029, 23.071], [2.122, 5.644, 19.305], [6.264, 7.276, 21.969], [8.93, 5.528, 23.072], [2.383, 7.281, 23.436], [3.682, 2.026, 23.069], [1.741, 0.64, 15.239], [9.627, 6.546, 17.326], [6.265, 10.777, 21.968], [-0.102, 9.031, 21.681], [8.421, 6.098, 15.527], [6.452, 3.75, 19.797], [2.7, 9.666, 17.66], [8.525, 4.822, 17.918], [8.931, 2.031, 23.072], [4.471, 4.382, 17.023], [-0.1, 2.035, 21.682], [2.428, 5.526, 21.483], [1.013, 7.28, 21.965], [3.142, 7.426, 12.114], [1.143, 3.733, 19.895], [-0.102, 5.53, 21.679], [6.512, 5.866, 9.346], [10.144, 3.183, 18.273], [4.628, 0.689, 15.479], [0.243, 4.213, 11.383], [9.502, 6.048, 12.825], [7.726, 3.338, 16.084], [9.818, 10.184, 15.483], [0.909, 10.412, 10.779], [7.923, 8.05, 17.272], [3.493, 4.129, 18.807], [2.97, 5.701, 16.306], [3.075, 0.948, 13.486], [6.543, 8.86, 12.99], [0.678, 8.021, 17.214], [9.72, 9.647, 18.852], [6.577, 9.27, 15.158], [1.573, 3.979, 13.694], [4.362, 9.497, 13.211], [4.727, 9.233, 18.744]]}, "notes_on_the_results": {"known_limit": "Where our DFT code holds a lanthanide's 4f shell in the core, it uses pslibrary's PAW files with an added f projector. That projector was set by agreement with VASP, so a repeat in VASP isn't wholly independent. "}, "run_times": ["melt and quench of 2 cells with the learned potential PET-MAD, 64 runs (163 atoms): 3,008 to 5,317 s each on 4 vCPUs (AMD EPYC, Intel Xeon).", "r²SCAN relaxation in our DFT code, 128 runs (163 atoms): 132 to 800 s each on 16 vCPUs (AMD EPYC, Intel Xeon).", "HSE06 single point in our DFT code, 4 runs (163 atoms): 485 to 1,202 s each on 16 vCPUs (AMD EPYC, Intel Xeon)."]}